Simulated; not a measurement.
{"series": "the reactions of one O vacancy (at O203, a vacancy of O) in a stack of amorphous Al₂O₃ on ZnO(11-20), by the reagent", "what_changes": "the reagent", "about": "These values are gathered from the members' own records, and the series may have further members that aren't given here. A pair of members is compared in the methods that have both. The methods disagree on it if two put it in opposite orders, each by more than any stated margin, and it's otherwise too close to tell if one is within that margin. Signs are counted likewise. A percentage is null where the mean size is within the margin. Agreement between methods doesn't show that they're right.", "quantities": [{"quantity": "the barrier from the start, in eV", "methods_and_checks": [{"for": ["H that leaves", "a proton that strips its H"], "about": "Plane-wave PAW DFT, with waves that fade out about a cutoff of 510 eV and end at 561, the one k-point (¼, ¼, ¼) and 0.01 eV of Gaussian smearing. A learned potential proposed each route, and r²SCAN and HSE06 each relaxed its ends and its elastic band, unless a member's note says otherwise. The other hybrids are single points on HSE06's path, and the other functionals on r²SCAN's. Each member has its own lowest route, so the partner atoms can differ, as well as what the series changes. A route has a start and an end. Each is this route's own local minimum, with the reactants or the products side by side, and their lowest form can lie well under it. Against 10 measured activation energies of H₂'s reaction with dangling bonds and of the H's loss, with zero-point terms, HSE06 was 0.35 eV off on average (16% of their size). That missed our marks, but beat predicting no change between like cases. The others' mean misses were: HISS 0.36 eV (17%), r²SCAN 0.39 eV (18%). At the Si and Ge of a channel, its barriers counted from H₂ in the gas were on average 0.33 eV too low (21%), and its energies to free an H atom 0.48 eV too high (18%). Some of the measured barriers count from H₂ dissolved in the oxide, which could move that first error by 0.1 eV (6%) either way. Those are all in Si, SiGe, SiC or SiO₂, and no other material's, passivant's or step's energy was checked. On amorphous Al₂O₃ on ZnO(11-20): The disorder of so small a cell leaves a built-in field of about 0.7 V/nm in the film, in HSE06, which shifts its levels with depth."}, {"for": ["H₂"], "about": "Plane-wave PAW DFT, with waves that fade out about a cutoff of 510 eV and end at 561, the one k-point (¼, ¼, ¼) and 0.01 eV of Gaussian smearing. A learned potential proposed each route, and r²SCAN and HSE06 each relaxed its ends and its elastic band, unless a member's note says otherwise. The other hybrids are single points on HSE06's path, and the other functionals on r²SCAN's. Each member has its own lowest route, so the partner atoms can differ, as well as what the series changes. A route has a start and an end. Each is this route's own local minimum, with the reactants or the products side by side, and their lowest form can lie well under it. A site alone was relaxed once from the clean stack's structure, with no search for lower forms. Against 10 measured activation energies of H₂'s reaction with dangling bonds and of the H's loss, with zero-point terms, HSE06 was 0.35 eV off on average (16% of their size). That missed our marks, but beat predicting no change between like cases. The others' mean misses were: HISS 0.36 eV (17%), r²SCAN 0.39 eV (18%). At the Si and Ge of a channel, its barriers counted from H₂ in the gas were on average 0.33 eV too low (21%), and its energies to free an H atom 0.48 eV too high (18%). Some of the measured barriers count from H₂ dissolved in the oxide, which could move that first error by 0.1 eV (6%) either way. Those are all in Si, SiGe, SiC or SiO₂, and no other material's, passivant's or step's energy was checked. On amorphous Al₂O₃ on ZnO(11-20): The disorder of so small a cell leaves a built-in field of about 0.7 V/nm in the film, in HSE06, which shifts its levels with depth."}], "members": [{"member": "H that leaves", "note": "The step is H in the O vacancy → the vacancy + H on a nearby anion, in a cell of charge +1. The two paths differ in whether Zn52–Zn62 changes, so some of the functionals' spread may come from that.", "HSE06": 1.78, "HISS": 2.02, "r²SCAN": 1.69}, {"member": "H₂", "note": "The step is the O vacancy + H₂ → 2 H on its cations. In HSE06 and r²SCAN the start's H₂ is stretched, so it is bound to the site and not free. The two paths differ in whether Al146–O209, Al152–O246 and Al164–O209 change, so some of the functionals' spread may come from that.", "HSE06": 0.74, "HISS": 0.78, "r²SCAN": 0.71, "r²SCAN+rVV10": 0.71, "RPBE": 0.81}, {"member": "a proton that strips its H", "note": "The step is H in the O vacancy + H on a nearby anion → the vacancy + H₂, in a cell of charge +2. In r²SCAN another route's start, with the reactants placed otherwise, lies 1.21 eV under this one's, so the barrier from there is that much higher.", "HSE06": 0.96, "HISS": 1.03, "r²SCAN": 0.89}], "agreement": {"margin": 0.05, "all methods": {"on_each_member's_sign": {"agree": 3, "disagree": 0}, "on_each_pair's_order": {"agree": 3, "disagree": 0}}, "HISS against HSE06": {"on_each_member's_sign": {"agree": 3, "disagree": 0}, "on_each_pair's_order": {"agree": 3, "disagree": 0}, "mean_difference": 0.117, "mean_absolute_difference_as_percent_of_the_mean_size": 10.1, "mean_absolute_difference_in_changes_between_members_as_percent_of_their_mean_size": 19.2}, "r²SCAN against HSE06": {"on_each_member's_sign": {"agree": 3, "disagree": 0}, "on_each_pair's_order": {"agree": 3, "disagree": 0}, "mean_difference": -0.0633, "mean_absolute_difference_as_percent_of_the_mean_size": 5.5, "mean_absolute_difference_in_changes_between_members_as_percent_of_their_mean_size": 5.8}}}, {"quantity": "the reverse barrier, in eV", "methods_and_checks": [{"for": ["H that leaves", "a proton that strips its H"], "about": "Plane-wave PAW DFT, with waves that fade out about a cutoff of 510 eV and end at 561, the one k-point (¼, ¼, ¼) and 0.01 eV of Gaussian smearing. A learned potential proposed each route, and r²SCAN and HSE06 each relaxed its ends and its elastic band, unless a member's note says otherwise. The other hybrids are single points on HSE06's path, and the other functionals on r²SCAN's. Each member has its own lowest route, so the partner atoms can differ, as well as what the series changes. A route has a start and an end. Each is this route's own local minimum, with the reactants or the products side by side, and their lowest form can lie well under it. Against 10 measured activation energies of H₂'s reaction with dangling bonds and of the H's loss, with zero-point terms, HSE06 was 0.35 eV off on average (16% of their size). That missed our marks, but beat predicting no change between like cases. The others' mean misses were: HISS 0.36 eV (17%), r²SCAN 0.39 eV (18%). At the Si and Ge of a channel, its barriers counted from H₂ in the gas were on average 0.33 eV too low (21%), and its energies to free an H atom 0.48 eV too high (18%). Some of the measured barriers count from H₂ dissolved in the oxide, which could move that first error by 0.1 eV (6%) either way. Those are all in Si, SiGe, SiC or SiO₂, and no other material's, passivant's or step's energy was checked. On amorphous Al₂O₃ on ZnO(11-20): The disorder of so small a cell leaves a built-in field of about 0.7 V/nm in the film, in HSE06, which shifts its levels with depth."}, {"for": ["H₂"], "about": "Plane-wave PAW DFT, with waves that fade out about a cutoff of 510 eV and end at 561, the one k-point (¼, ¼, ¼) and 0.01 eV of Gaussian smearing. A learned potential proposed each route, and r²SCAN and HSE06 each relaxed its ends and its elastic band, unless a member's note says otherwise. The other hybrids are single points on HSE06's path, and the other functionals on r²SCAN's. Each member has its own lowest route, so the partner atoms can differ, as well as what the series changes. A route has a start and an end. Each is this route's own local minimum, with the reactants or the products side by side, and their lowest form can lie well under it. A site alone was relaxed once from the clean stack's structure, with no search for lower forms. Against 10 measured activation energies of H₂'s reaction with dangling bonds and of the H's loss, with zero-point terms, HSE06 was 0.35 eV off on average (16% of their size). That missed our marks, but beat predicting no change between like cases. The others' mean misses were: HISS 0.36 eV (17%), r²SCAN 0.39 eV (18%). At the Si and Ge of a channel, its barriers counted from H₂ in the gas were on average 0.33 eV too low (21%), and its energies to free an H atom 0.48 eV too high (18%). Some of the measured barriers count from H₂ dissolved in the oxide, which could move that first error by 0.1 eV (6%) either way. Those are all in Si, SiGe, SiC or SiO₂, and no other material's, passivant's or step's energy was checked. On amorphous Al₂O₃ on ZnO(11-20): The disorder of so small a cell leaves a built-in field of about 0.7 V/nm in the film, in HSE06, which shifts its levels with depth."}], "members": [{"member": "H that leaves", "note": "The step is H in the O vacancy → the vacancy + H on a nearby anion, in a cell of charge +1. The two paths differ in whether Zn52–Zn62 changes, so some of the functionals' spread may come from that.", "HSE06": 0.75, "HISS": 0.81, "r²SCAN": 0.64}, {"member": "H₂", "note": "The step is the O vacancy + H₂ → 2 H on its cations. In HSE06 and r²SCAN the start's H₂ is stretched, so it is bound to the site and not free. The two paths differ in whether Al146–O209, Al152–O246 and Al164–O209 change, so some of the functionals' spread may come from that.", "HSE06": 1.44, "HISS": 1.59, "r²SCAN": 1.4, "r²SCAN+rVV10": 1.39, "RPBE": 1.38}, {"member": "a proton that strips its H", "note": "The step is H in the O vacancy + H on a nearby anion → the vacancy + H₂, in a cell of charge +2. In r²SCAN another route's start, with the reactants placed otherwise, lies 1.21 eV under this one's, so the barrier from there is that much higher.", "HSE06": 0.11, "HISS": 0.14, "r²SCAN": 0.11}], "agreement": {"margin": 0.05, "all methods": {"on_each_member's_sign": {"agree": 3, "disagree": 0}, "on_each_pair's_order": {"agree": 3, "disagree": 0}}, "HISS against HSE06": {"on_each_member's_sign": {"agree": 3, "disagree": 0}, "on_each_pair's_order": {"agree": 3, "disagree": 0}, "mean_difference": 0.08, "mean_absolute_difference_as_percent_of_the_mean_size": 10.4, "mean_absolute_difference_in_changes_between_members_as_percent_of_their_mean_size": 9.0}, "r²SCAN against HSE06": {"on_each_member's_sign": {"agree": 3, "disagree": 0}, "on_each_pair's_order": {"agree": 3, "disagree": 0}, "mean_difference": -0.05, "mean_absolute_difference_as_percent_of_the_mean_size": 6.5, "mean_absolute_difference_in_changes_between_members_as_percent_of_their_mean_size": 8.3}}}, {"quantity": "the reaction energy, in eV", "methods_and_checks": [{"for": ["H that leaves", "a proton that strips its H"], "about": "Plane-wave PAW DFT, with waves that fade out about a cutoff of 510 eV and end at 561, the one k-point (¼, ¼, ¼) and 0.01 eV of Gaussian smearing. A learned potential proposed each route, and r²SCAN and HSE06 each relaxed its ends and its elastic band, unless a member's note says otherwise. The other hybrids are single points on HSE06's path, and the other functionals on r²SCAN's. Each member has its own lowest route, so the partner atoms can differ, as well as what the series changes. A route has a start and an end. Each is this route's own local minimum, with the reactants or the products side by side, and their lowest form can lie well under it. Against 10 measured activation energies of H₂'s reaction with dangling bonds and of the H's loss, with zero-point terms, HSE06 was 0.35 eV off on average (16% of their size). That missed our marks, but beat predicting no change between like cases. The others' mean misses were: HISS 0.36 eV (17%), r²SCAN 0.39 eV (18%). At the Si and Ge of a channel, its barriers counted from H₂ in the gas were on average 0.33 eV too low (21%), and its energies to free an H atom 0.48 eV too high (18%). Some of the measured barriers count from H₂ dissolved in the oxide, which could move that first error by 0.1 eV (6%) either way. Those are all in Si, SiGe, SiC or SiO₂, and no other material's, passivant's or step's energy was checked. On amorphous Al₂O₃ on ZnO(11-20): The disorder of so small a cell leaves a built-in field of about 0.7 V/nm in the film, in HSE06, which shifts its levels with depth."}, {"for": ["H₂"], "about": "Plane-wave PAW DFT, with waves that fade out about a cutoff of 510 eV and end at 561, the one k-point (¼, ¼, ¼) and 0.01 eV of Gaussian smearing. A learned potential proposed each route, and r²SCAN and HSE06 each relaxed its ends and its elastic band, unless a member's note says otherwise. The other hybrids are single points on HSE06's path, and the other functionals on r²SCAN's. Each member has its own lowest route, so the partner atoms can differ, as well as what the series changes. A route has a start and an end. Each is this route's own local minimum, with the reactants or the products side by side, and their lowest form can lie well under it. A site alone was relaxed once from the clean stack's structure, with no search for lower forms. Against 10 measured activation energies of H₂'s reaction with dangling bonds and of the H's loss, with zero-point terms, HSE06 was 0.35 eV off on average (16% of their size). That missed our marks, but beat predicting no change between like cases. The others' mean misses were: HISS 0.36 eV (17%), r²SCAN 0.39 eV (18%). At the Si and Ge of a channel, its barriers counted from H₂ in the gas were on average 0.33 eV too low (21%), and its energies to free an H atom 0.48 eV too high (18%). Some of the measured barriers count from H₂ dissolved in the oxide, which could move that first error by 0.1 eV (6%) either way. Those are all in Si, SiGe, SiC or SiO₂, and no other material's, passivant's or step's energy was checked. On amorphous Al₂O₃ on ZnO(11-20): The disorder of so small a cell leaves a built-in field of about 0.7 V/nm in the film, in HSE06, which shifts its levels with depth."}], "members": [{"member": "H that leaves", "note": "The step is H in the O vacancy → the vacancy + H on a nearby anion, in a cell of charge +1. The two paths differ in whether Zn52–Zn62 changes, so some of the functionals' spread may come from that.", "HSE06": 1.03, "HISS": 1.2, "r²SCAN": 1.05}, {"member": "H₂", "note": "The step is the O vacancy + H₂ → 2 H on its cations. In HSE06 and r²SCAN the start's H₂ is stretched, so it is bound to the site and not free. The two paths differ in whether Al146–O209, Al152–O246 and Al164–O209 change, so some of the functionals' spread may come from that.", "HSE06": -0.7, "HISS": -0.81, "r²SCAN": -0.69, "r²SCAN+rVV10": -0.68, "RPBE": -0.57}, {"member": "a proton that strips its H", "note": "The step is H in the O vacancy + H on a nearby anion → the vacancy + H₂, in a cell of charge +2. In r²SCAN another route's start, with the reactants placed otherwise, lies 1.21 eV under this one's, so the barrier from there is that much higher.", "HSE06": 0.85, "HISS": 0.88, "r²SCAN": 0.78}], "agreement": {"margin": 0.05, "all methods": {"on_each_member's_sign": {"agree": 3, "disagree": 0}, "on_each_pair's_order": {"agree": 3, "disagree": 0}}, "HISS against HSE06": {"on_each_member's_sign": {"agree": 3, "disagree": 0}, "on_each_pair's_order": {"agree": 3, "disagree": 0}, "mean_difference": 0.03, "mean_absolute_difference_as_percent_of_the_mean_size": 12.0, "mean_absolute_difference_in_changes_between_members_as_percent_of_their_mean_size": 16.2}, "r²SCAN against HSE06": {"on_each_member's_sign": {"agree": 3, "disagree": 0}, "on_each_pair's_order": {"agree": 3, "disagree": 0}, "mean_difference": -0.0133, "mean_absolute_difference_as_percent_of_the_mean_size": 3.9, "mean_absolute_difference_in_changes_between_members_as_percent_of_their_mean_size": 5.2}}}]}